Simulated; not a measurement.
{"formula": "La2Rh2Pd", "space_group": "Immm", "property": "Bader charges", "method": {"name": "r²SCAN, with Bader's analysis of the density", "program": "our DFT code", "known_error": "In our tests on over 100 crystals, our DFT code's and VASP's mean charges of an element differed by 0.01 e in the median, and by about 0.3 e at most, in perchlorates, where our DFT code's match a calculation with all the electrons."}, "notes": ["A Bader charge is not an oxidation state: in a salt it's usually smaller, and in an alloy it also counts how the atoms share the space.", "Our own script averages the atoms' charges, and gives any maximum of the density on a bond between two like atoms of a non-metal or metalloid to those atoms.", "Electrons between the atoms, as in an electride, count as an atom's unless the density has a maximum there."], "structure": {"cell": {"a": 4.634, "b": 5.699, "c": 8.18}, "sites": [["La", "4i", 0, 0, 0.2935], ["Rh", "4g", 0, 0.2584, 0], ["Pd", "2b", 0, 0.5, 0.5]], "relaxed_in": "r²SCAN", "starting_structure": "a calculated one from the Alexandria database"}, "values": {"mean_charges_e": {"La": 1.37, "Rh": -0.99, "Pd": -0.77}, "mean_basin_volumes_Å3": {"La": 21.2, "Rh": 21.7, "Pd": 22.3}}, "ground_state": {"method": "r²SCAN", "program": "our DFT code", "energy_above_hull_meV_per_atom": 39, "magnetic_order": "none"}, "run_times": {"this_property": ["Our DFT code, r²SCAN single point with Bader charges (5 atoms, 864 k-points): 17 s on 4 vCPUs (AMD EPYC)."]}}